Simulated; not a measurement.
{"formula": "MnIn2OsO8", "space_group": "Cmmm", "property": "orbital make-up of the electronic states", "method": {"name": "r²SCAN+U (U = 1.7 eV on Mn), with Löwdin's projections of the states", "program": "our DFT code", "known_error": "In our tests on eleven compounds of Cr to Ni, VASP's U, which acts on other orbitals than our DFT code's, gave the d states 1 to 9 points more of the valence edge, in one made the lowest empty state another band's, and moved the d states' centre up by up to 0.4 eV and the anion's p down by up to 0.6 in the five where those were compared, while another choice of orbitals often changes a share by 10 to 60% of itself."}, "notes": ["Our DFT code projects the states on free atoms' orbitals, made orthogonal by Löwdin's method, and our own script averages over energy, so counts and shares are approximate.", "A shell's centre is the mean energy of the middle 80% of its filled states, over all its element's atoms, and its marks are the means around their 10% and 90% points. Its count includes its share of the bonds, so a formally empty shell has one too.", "What a shell has below the lowest energy that is counted, as in the 2s bands of N, O and F, is left out, so its count can be short.", "Energies are from the valence-band top, and states are counted down to −12 eV, or −17 for In 5s. A shell may have gaps between its marks, so its centre is a mean and needn't be a level. Weight in a distant band can pull a mark far out, and the centre too.", "The U lowers the filled states of the shell that it acts on and raises the empty ones, so these figures depend on its size.", "The shares of the highest filled and the lowest empty state are means over any states that are degenerate with them. Those within 0.3 eV can differ, since a flatter band nearby can outweigh that state.", "The rest of the states lies in shells that aren't named, such as most elements' outer s, or in no orbital, as between the atoms. Most metals' empty p shells aren't projected on, so their neighbours' counts and shares take in part of that weight.", "These states are calculated without spin–orbit coupling, which would split In 5p and Os 5d, and could mix or swap the make-up of the band edges.", "The remaining notes are on the crystal's structure and ground state.", "The ground state's two gaps alone don't show whether spin–orbit coupling has inverted the bands.", "The magnetic orders were compared without spin–orbit coupling, which is strong on Os, and can change which is lowest.", "r²SCAN+U can choose the wrong magnetic order, or give one to a crystal that really has none."], "caution": "The crystal's structure or ground state is in some doubt; see the notes after the results.", "values": {"filled_shells": {"Mn 3d": {"electrons_per_atom": 4.9, "centre_eV": -3.46, "lower_mark_eV": -5.3, "upper_mark_eV": -0.9}, "In 5s": {"electrons_per_atom": 0.5, "centre_eV": -5.88, "lower_mark_eV": -7.8, "upper_mark_eV": -3.1}, "In 5p": {"electrons_per_atom": 0.7, "centre_eV": -4.34, "lower_mark_eV": -7.2, "upper_mark_eV": -2.0}, "Os 5d": {"electrons_per_atom": 4.8, "centre_eV": -6.07, "lower_mark_eV": -7.5, "upper_mark_eV": -1.8}, "O 2p": {"electrons_per_atom": 4.9, "centre_eV": -3.39, "lower_mark_eV": -6.6, "upper_mark_eV": -1.3}}, "shares_within_0.3_eV_of_the_valence_band_top_percent": {"O 2p": 50, "Os 5d": 42, "Mn 3d": 2, "In 5p": 1, "the rest": 4}, "shares_within_0.3_eV_of_the_conduction_band_bottom_percent": {"O 2p": 45, "Os 5d": 45, "In 5p": 5, "In 5s": 2, "the rest": 3}, "shares_of_the_highest_filled_state_percent": {"O 2p": 54, "Os 5d": 41, "In 5p": 1, "the rest": 3}, "shares_of_the_lowest_empty_state_percent": {"Os 5d": 49, "O 2p": 38, "In 5p": 8, "In 5s": 2, "the rest": 3}}, "structure": {"cell": {"a": 6.518, "b": 6.851, "c": 6.419}, "sites": [["Mn", "2a", 0, 0, 0], ["In", "4l", 0, 0.5, 0.2438], ["Os", "2d", 0, 0, 0.5], ["O", "4g", 0.2866, 0, 0], ["O", "4h", 0.2863, 0, 0.5], ["O", "8n", 0, 0.1813, 0.2799]], "relaxed_in": "r²SCAN+U (U = 1.7 eV on Mn)", "starting_structure": "a calculated one from the Alexandria database"}, "ground_state": {"method": "r²SCAN+U", "program": "our DFT code", "energy_above_hull_meV_per_atom": 77, "magnetic_order": "antiferromagnetic", "kind_of_order_is_decided_in_this_method": false}, "notes_on_the_results": {"notes": ["The remaining notes are on the crystal's structure and ground state.", "The magnetic order is undecided, since the lowest states are too close to rank with confidence.", "The electrons with a U may settle in several states, and this is the lowest that a search found in this cell.", "The crystal has moments on Os, which has no U, and in our tests on such compounds so narrow a gap in r²SCAN+U was typically a seventh of HSE06's."]}, "run_times": {"this_property": ["Our DFT code, r²SCAN+U single point with density of states (24 atoms, 90 k-points, 648-point k-mesh for the density of states, spin-polarised): 81 s on 16 vCPUs (Intel Xeon)."]}}